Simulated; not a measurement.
{"formula": "CsCrCl3", "space_group": "C2/c", "property": "band gap and magnetic moments under pressure", "method": {"name": "r²SCAN+U+rVV10 (U = 1 eV on Cr), from cells of slightly less and more volume with the shape and atoms relaxed, at 0 K", "program": "dft", "known_error": "In our tests of r²SCAN on nine mostly stiff crystals without moments, the gap's dE/d ln V was on average 1.0 eV from the measured one and its dE/dP 7 meV per GPa, though a soft crystal's error per GPa can be many times that, and those tests say nothing of a magnet's slopes."}, "notes": ["The remaining notes are on the crystal's structure and ground state.", "In our tests on five chlorides and bromides, the gap in r²SCAN with a U was up to 1.5 eV too narrow.", "r²SCAN+U+rVV10 can choose the wrong magnetic order, or give one to a crystal that really has none.", "With a U, an order of the d orbitals can distort a crystal far more than it really does."], "values": {"gap_slope_with_pressure_meV_per_GPa": -64.6, "gap_slope_with_log_volume_eV": 1.25, "least_direct_gap_slope_with_log_volume_eV": 1.11, "log_moment_slope_with_log_volume": 0.09, "hydrostatic_bulk_modulus_GPa": 19.4}, "structure": {"cell": {"a": 7.249, "b": 12.278, "c": 6.157, "beta": 92.73}, "sites": [["Cs", "4e", 0, 0.3366, 0.25], ["Cr", "4a", 0, 0, 0], ["Cl", "4e", 0, 0.8464, 0.25], ["Cl", "8f", 0.2431, 0.0841, 0.218]], "relaxed_in": "r²SCAN+U+rVV10 (U = 1 eV on Cr)", "starting_structure": "a calculated one from the Materials Project"}, "ground_state": {"method": "r²SCAN+U+rVV10", "program": "dft", "energy_above_hull_meV_per_atom": 0, "band_gap_eV": 1.62, "magnetic_order": "antiferromagnetic"}, "notes_on_the_results": {"notes": ["With 2% less and more volume (steps of 0.02 in ln V), and the shape and atoms relaxed, in the same magnetic order, the pressure changes by +0.42 and −0.36 GPa, which is a bulk modulus of 19.4 GPa. Each 1% of volume changes a by 0.34%, b by 0.32% and c by 0.33%, and the angles too.", "The r²SCAN+U+rVV10 gap changes by −24 meV when squeezed and by +26 meV when stretched, so dE/d ln V is 1.25 eV and dE/dP is −64.6 meV per GPa.", "The least direct gap changes by −21 meV when squeezed and by +24 meV when stretched, so its dE/d ln V is 1.11 eV and its dE/dP is −57.5 meV per GPa.", "The integral of the spin density's size, which is 0.82 μB per atom, changes by −0.17% when squeezed and by +0.17% when stretched, so d ln m/d ln V is 0.09.", "The remaining notes are on the crystal's structure and ground state.", "The crystal's relaxation began in space group C2/m with 10 atoms in the primitive cell, and didn't keep that symmetry."]}, "run_times": {"this_property": ["r²SCAN+U+rVV10 relaxation in a fixed cell, 11 runs (20 atoms, 72 k-points, spin-polarised): from 26 s (1 step) to 64 s (4 steps) on 16 vCPUs (AMD EPYC), summing to 8.7 min.", "r²SCAN+U+rVV10 single point with band energies, 3 runs (20 atoms, 72 k-points, bands at 41 k-points, spin-polarised): 32 to 35 s each on 16 vCPUs (AMD EPYC), summing to 1.7 min.", "Together these used 2.8 vCPU-hours."]}}